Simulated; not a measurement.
{"formula": "ZrTi2V", "space_group": "P4/mmm", "property": "altermagnetism and spin splitting", "method": {"name": "r²SCAN", "program": "dft", "known_error": "Its classing of a given order agreed with a second analysis for all 137 antiferromagnets in our tests, so it is as sure as the calculated order and structure."}, "notes": ["These values belong to the calculated collinear order, which may well not be the real one, and another order would have others.", "In the calculated order, spins are opposed in all of the V–V pairs at 3.19 Å and in none at 4.50 Å. The real crystal's pattern can be another.", "The remaining notes are on the crystal's structure and ground state.", "A non-collinear magnetic order, of which none was calculated, may be lower.", "r²SCAN can give a metal moments that are too large, or that the real one lacks, and can choose the wrong order."], "values": {"is_altermagnet": false, "largest_spin_moment_within_a_sphere_μB": 2.18}, "structure": {"cell": {"a": 3.185, "c": 7.193}, "sites": [["Zr", "1a", 0, 0, 0], ["Ti", "2h", 0.5, 0.5, 0.2798], ["V", "1b", 0, 0, 0.5]], "relaxed_in": "r²SCAN", "starting_structure": "a calculated one from the Alexandria database"}, "ground_state": {"method": "r²SCAN", "program": "dft", "energy_above_hull_meV_per_atom": 32, "magnetic_order": "antiferromagnetic"}, "notes_on_the_results": {"notes": ["It isn't an altermagnet, since a translation takes one spin's atoms to the other's, which makes the two spins' bands the same at every k-point. None of the orders that were searched is one."]}}